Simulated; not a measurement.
{"material": "amorphous Al₄₈Si₂₅Na₁₅Y₁₂ oxide", "family": "silicate glasses and oxynitrides", "design": {"base": "Al", "second": "Y", "second_percent": 12, "third": "Si", "third_percent": 25, "fourth": "Na", "fourth_percent": 15, "nitrogen": 0}, "nominal_atomic_percent": {"Al": 19.39, "Na": 6.06, "O": 59.6, "Si": 10.1, "Y": 4.85}, "method": "One cell of this glass, which learned potentials quenched from the melt and DFT then relaxed. One cell's values scatter about the glass's. Springs kept the hot anions from pairing. So fast a quench leaves more disorder than a real glass has, and the composition may really crystallise or unmix. VASP then calculated the cells in r²SCAN+rVV10 at one k-point, without spin. A cell counts as relaxed if no force is over 0.15 eV/Å. A learned potential proposes how the ions follow a strain or a field, and directions in which it slides are pinned. That can leave one cell's modulus a fifth too high. The moduli are Voigt's averages, an upper bound. Neighbours are counted within 1.32 times the cation's usual distance to its three nearest anions, and their means are over the cations. The mean bond length averages each kind of bond's median. The formation energy is from the elements' crystals and molecules, whose runs had their own cutoff and k-meshes, with no correction. The electrons' responses are plain r²SCAN's. The spectrum is of independent electrons on a finer mesh, with the empty bands raised by HSE06's shift. Tauc's line is fitted where α is 30,000 to 200,000 per cm, and no gap is given where it ends well below the cells' lowest transitions. The index is at 633 nm, from ε∞ in a finite field, with that spectrum's dispersion.", "check_against_measurements": {"summary": "Against measurements on dense films and bulk glasses of oxides and oxynitrides, this method's mean error, and its root-mean-square error in a change, were: density 1% low and 5% (45 cases); Young's modulus 18% low and 21% (29 cases); index 1% high and 3% (34 cases); dielectric constant κ 3% low and 37% (76 cases); Tauc gap 13% low and 23% (31 cases, and 1 with no value). Over amorphous materials of all sorts, they were 1% high and 2% for 50 bond lengths, and 1% high and 13% for 53 coordination numbers. No formation energy or thermal conductivity was compared.", "properties": {"density": {"bar": "met", "least_change_taken_as_resolved": "12%"}, "Young's modulus": {"bar": "missed, with an error in a change of 21% (23% among films), against a bar of 11% and 64% for predicting no change", "least_change_taken_as_resolved": "26%"}, "refractive index": {"bar": "missed, with an error in a change of 4.1% among films, against a bar of 3.5% and 19% for predicting no change", "least_change_taken_as_resolved": "7%"}, "dielectric constant κ": {"bar": "missed, with an error in a change of 37% (45% among films), against a bar of 15% and 90% for predicting no change", "least_change_taken_as_resolved": "57%"}, "Tauc gap": {"bar": "missed, with an error in a change of 23%, against a bar of 9% and 39% for predicting no change", "least_change_taken_as_resolved": "26%"}, "mean bond length": {"bar": "missed, with an error in a change of 2.7% among films, against a bar of 2% and 22% for predicting no change", "least_change_taken_as_resolved": "4%"}, "mean coordination number": {"bar": "missed, with an error in a change of 13% (15% among films), against a bar of 10% and 69% for predicting no change", "least_change_taken_as_resolved": "17%"}}}, "atoms_in_the_cell": {"Al": 19, "Na": 6, "O": 59, "Si": 10, "Y": 5}, "density_g_per_cm3": 2.91, "youngs_modulus_gpa": 81.802, "mean_coordination": 4.475, "mean_bond_length_angstrom": 1.934, "formation_energy_ev_per_atom": -3.14, "bulk_modulus_gpa": 55.098, "shear_modulus_gpa": 32.654, "failures": [], "structure_from_the_learned_potential": {"cubic_cell_side_angstrom": 11.013, "positions_angstrom": {"Al": [[4.794, 9.14, 9.987], [2.618, 3.48, 5.106], [1.555, 7.746, 6.064], [8.147, 5.72, 2.827], [10.149, 5.621, 8.616], [10.25, 9.489, 1.513], [2.746, 6.077, 3.777], [8.672, 2.668, 2.584], [9.449, 1.414, 4.793], [0.758, 8.028, 9.318], [6.144, 8.082, 7.52], [5.267, 3.173, 7.06], [8.179, 9.646, 5.958], [0.047, 9.946, 4.682], [1.592, 5.39, 10.689], [3.168, 7.024, 8.72], [4.163, 1.789, 3.211], [3.811, 5.75, 6.635], [7.207, 5.315, 8.572]], "Na": [[8.41, 8.564, 9.308], [8.02, 4.426, 5.665], [7.076, 0.333, 8.568], [5.645, 7.934, 4.151], [10.832, 4.568, 4.092], [2.701, 0.204, 6.073]], "O": [[3.007, 1.909, 4.515], [9.803, 2.933, 5.601], [10.414, 7.453, 2.878], [0.694, 9.818, 9.309], [0.404, 8.382, 0.774], [2.313, 0.259, 10.898], [9.074, 0.983, 9.611], [4.457, 7.337, 10.039], [1.47, 9.367, 5.456], [10.834, 2.505, 8.05], [10.829, 2.415, 0.326], [10.082, 1.722, 3.157], [10.253, 0.066, 0.749], [2.036, 7.197, 2.669], [8.719, 4.882, 9.367], [1.767, 7.775, 7.797], [10.265, 4.958, 7.024], [3.219, 0.766, 2.104], [7.758, 2.374, 4.084], [10.595, 0.345, 5.608], [1.987, 6.996, 10.129], [4.107, 4.11, 5.968], [9.522, 8.853, 4.92], [7.938, 0.23, 5.09], [4.578, 7.18, 7.392], [4.944, 5.512, 1.043], [1.903, 0.819, 8.311], [8.373, 2.186, 0.909], [3.333, 9.617, 9.101], [4.799, 1.374, 0.063], [6.572, 4.261, 7.359], [4.525, 9.849, 0.545], [0.554, 5.707, 1.102], [6.043, 5.195, 9.921], [10.257, 7.289, 9.05], [8.646, 8.99, 1.024], [0.114, 10.175, 2.943], [7.284, 7.408, 2.783], [6.67, 8.8, 5.997], [7.338, 6.938, 8.049], [8.862, 6.125, 4.443], [8.579, 6.246, 1.074], [2.98, 5.333, 8.133], [1.375, 3.463, 6.364], [5.574, 0.901, 3.738], [0.207, 6.902, 5.325], [4.545, 3.346, 2.391], [6.039, 1.828, 6.178], [8.811, 10.08, 7.5], [6.729, 4.693, 2.912], [2.85, 6.679, 5.452], [4.324, 2.804, 8.505], [4.473, 5.896, 3.547], [2.023, 4.512, 3.859], [6.567, 7.616, 0.205], [9.257, 4.292, 2.499], [0.358, 4.757, 9.613], [6.061, 9.309, 8.824], [2.687, 4.028, 10.651]], "Si": [[9.549, 1.382, 0.058], [2.125, 10.637, 9.373], [10.774, 3.455, 6.768], [5.538, 6.427, 10.838], [9.946, 7.304, 4.467], [7.799, 7.67, 1.291], [5.181, 4.841, 2.571], [3.821, 0.272, 0.653], [6.692, 1.317, 4.792], [0.677, 7.181, 1.834]], "Y": [[10.479, 0.314, 8.004], [2.048, 3.203, 8.617], [4.717, 3.42, 10.643], [0.834, 1.077, 1.927], [9.73, 4.477, 0.284]]}}, "structure_relaxed_by_dft": {"cubic_cell_side_angstrom": 10.98, "positions_angstrom": {"Al": [[4.788, 9.097, 9.979], [2.6, 3.478, 5.086], [1.545, 7.723, 6.078], [8.134, 5.706, 2.811], [10.119, 5.62, 8.591], [10.228, 9.478, 1.483], [2.747, 6.075, 3.768], [8.637, 2.677, 2.566], [9.424, 1.411, 4.761], [0.746, 8.016, 9.372], [6.126, 8.066, 7.498], [5.245, 3.155, 7.03], [8.152, 9.612, 5.927], [0.063, 9.919, 4.655], [1.607, 5.353, 10.665], [3.148, 7.016, 8.707], [4.136, 1.766, 3.221], [3.802, 5.734, 6.63], [7.192, 5.3, 8.544]], "Na": [[8.382, 8.552, 9.268], [7.985, 4.411, 5.652], [7.047, 0.328, 8.539], [5.628, 7.904, 4.143], [10.797, 4.568, 4.09], [2.732, 0.187, 6.084]], "O": [[2.987, 1.894, 4.529], [9.757, 2.927, 5.573], [10.398, 7.407, 2.872], [0.685, 9.805, 9.298], [0.391, 8.343, 0.738], [2.324, 0.287, 10.845], [9.029, 0.99, 9.555], [4.438, 7.301, 10.01], [1.474, 9.34, 5.455], [10.8, 2.497, 8.022], [10.81, 2.416, 0.294], [10.05, 1.727, 3.127], [10.22, 0.08, 0.727], [2.055, 7.197, 2.648], [8.697, 4.858, 9.338], [1.731, 7.751, 7.811], [10.194, 4.954, 7.001], [3.192, 0.766, 2.102], [7.717, 2.367, 4.051], [10.573, 0.349, 5.577], [1.99, 6.966, 10.131], [4.089, 4.099, 5.951], [9.491, 8.836, 4.888], [7.924, 0.231, 5.07], [4.562, 7.169, 7.377], [4.899, 5.483, 1.044], [1.92, 0.809, 8.25], [8.347, 2.207, 0.886], [3.325, 9.564, 9.087], [4.825, 1.357, 0.085], [6.541, 4.249, 7.341], [4.496, 9.796, 0.57], [0.567, 5.675, 1.104], [6.046, 5.175, 9.905], [10.218, 7.271, 9.067], [8.617, 8.984, 1.032], [0.13, 10.143, 2.914], [7.266, 7.387, 2.785], [6.629, 8.789, 5.971], [7.326, 6.921, 8.012], [8.827, 6.1, 4.437], [8.553, 6.239, 1.057], [2.981, 5.317, 8.131], [1.357, 3.494, 6.335], [5.544, 0.857, 3.719], [0.2, 6.885, 5.332], [4.523, 3.319, 2.419], [6.017, 1.815, 6.15], [8.784, 10.036, 7.471], [6.723, 4.662, 2.854], [2.835, 6.658, 5.449], [4.308, 2.774, 8.474], [4.478, 5.876, 3.555], [2.02, 4.508, 3.826], [6.527, 7.604, 0.219], [9.254, 4.29, 2.49], [0.373, 4.75, 9.57], [6.047, 9.278, 8.81], [2.682, 3.975, 10.637]], "Si": [[9.517, 1.391, 0.032], [2.126, 10.607, 9.332], [10.725, 3.457, 6.743], [5.514, 6.399, 10.818], [9.912, 7.279, 4.458], [7.772, 7.661, 1.29], [5.163, 4.813, 2.566], [3.816, 0.267, 0.662], [6.669, 1.3, 4.761], [0.687, 7.156, 1.82]], "Y": [[10.445, 0.31, 7.961], [2.031, 3.18, 8.593], [4.72, 3.39, 10.583], [0.837, 1.1, 1.898], [9.711, 4.469, 0.279]]}}, "run_times": ["melt and quench on the learned potential PET-MAD-S 1.6 (with VASP's single points, to correct its pressure), 6 runs (99 atoms): 5,242 to 11,307 s each on 4 vCPUs (AMD EPYC, Intel Xeon).", "r²SCAN+rVV10 relaxation in VASP, 6 runs (99 atoms): 548 to 2,137 s each on 16 vCPUs (AMD EPYC, Intel Xeon).", "r²SCAN response to a field in VASP, 4 runs (99 atoms): 588 to 1,683 s each on 16 vCPUs (AMD EPYC, Intel Xeon).", "r²SCAN+rVV10 force constants in VASP, 4 runs (99 atoms): 723 to 1,589 s each on 16 vCPUs (AMD EPYC, Intel Xeon).", "r²SCAN+rVV10 elastic constants in VASP, 6 runs (99 atoms): 1,388 to 2,339 s each on 16 vCPUs (AMD EPYC, Intel Xeon).", "HSE06 levels in VASP, 4 runs (99 atoms): 131 to 197 s each on 16 vCPUs (AMD EPYC).", "r²SCAN optical spectrum in VASP, 4 runs (99 atoms): 577 to 911 s each on 16 vCPUs (AMD EPYC)."]}